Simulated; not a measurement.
{"what": "Modifying a surface, as before an etch: O replaced by S, on bare bixbyite Y₂O₃(111)", "coverage": "18 exchanges in the cell, which is 9.3 per nm², or 18 for each (1×1) cell of the unreconstructed face", "series": "The coverage changes, through 1, 3, 6, 9, 12 and 18 in the cell.", "method": "Plane-wave PAW DFT in our DFT code, with a smooth cutoff centred on 570 eV, a Γ-centred 2×2 mesh, a dipole correction, and Gaussian smearing of 0.02 eV, extrapolated to zero. Slabs and gases were relaxed in r²SCAN+rVV10. RPBE, rev-vdW-DF2 and HSE06 are single points on the r²SCAN+rVV10 structures and lattice, and of those only rev-vdW-DF2 has dispersion. The cell keeps the untreated lattice, so a modified layer can be strained. Energies have no zero-point, thermal or spin–orbit terms, and none is a barrier. Each slab's energy had a search for lower electronic states, spin-polarised ones included (a lighter one in HSE06). Each gas is the lowest of a few shapes, in each functional's own lowest spin, which needn't be the measured ground state.", "starting_surface": "Y₄₈O₇₂, over 194.0 Å². The slab was cut from the bulk crystal, with 3 trilayers, of which the lowest is held. Its back is bare and relaxed.", "search": "Basin hopping with short anneals, on the learned potentials PET-MAD-XS and PET-MAD-S (1.6), which have no spin, tried 17,426 structures, with the added atoms on the surface, in its bonds and beneath it. From the lowest, 200 more were tried on another learned potential. The lowest structures at a neighbouring coverage (after a further search) were also tried here, first on a learned potential. The structure shown was missed by this coverage's own search, and found by a further search from a neighbouring coverage's lowest. The surface's own atoms could move, but none was added or lost beyond the exchange, which fixes only the net composition. A structure didn't count if a molecule had come off, if two like added atoms had bonded, if one lay among the held atoms, or if it stood over 6 Å above the starting top. DFT calculated 18 of them and relaxed 10, with PET-MAD-S choosing the optimiser's steps. The lowest in this cell needn't be the real surface's form, nor one that it can reach.", "known_errors": "This surface's values haven't been checked against measurements. On elemental metals, r²SCAN+rVV10 overbound 14 measured adatoms by a mean 12% of their bonds (0.41 eV), and RPBE erred by 5%. Against nine measured enthalpies of reactions among main-group gases, the bare electronic energies were off by a mean 2% (0.16 eV) in r²SCAN+rVV10, 8% in RPBE, 5% in rev-vdW-DF2 and 2% in HSE06. Against four of tungsten's fluorides, which also lack spin–orbit coupling, r²SCAN+rVV10 overbound by a mean 7% (0.9 eV). Removal energies haven't been checked against measurements, and aren't etch rates. They can jump by several eV between coverages, with how well the hole heals. Of about 1,600 whose remaining atoms another calculation also reached, a fifth were over 10% lower with the rest in its lowest known form. RPBE's removal energies can be far below the others'. In one test each on Si, TiN and HfO₂, relaxing the slabs in RPBE at its own volume raised them by 1, 5 and 19% (up to 0.65 eV), which closed under a fifth of that difference. A second search, twice as hard and from another seed, ended over 0.05 eV a cell above or below the first in 3 of 78 plain overlayers, and in 33 of 76 rebuilt layers. Those 33 differed by a median 3% of the mean reaction energy (0.04 eV), and four by over 10%. On the same structures and one k-point, VASP differed from our DFT code by a mean 0.7% in both 173 reaction energies (0.01 eV) and 100 removal energies (0.03 eV). Lower structures can still have been missed. A rebuilt layer's shift of levels depends on the structure that its search ended in, which all the methods share. In 76 such layers a second search moved it by a mean 22% (0.24 eV) in r²SCAN+rVV10, and by up to 2 eV, with a change of sign. It moved 78 plain overlayers' shifts by a mean 4%, and seven of those by 0.05 to 0.5 eV.", "lowest_structure_in_r²SCAN+rVV10": "Back bonds broken in the cell, besides those of the atoms that were exchanged: 2. Added atoms that lie beneath a neighbour: 7. Atoms other than H, N, O, S and halogens that lie over 1.2 Å from the starting places that they best match: 6 Y (up to 4.2 Å; 2 lifted by over 1.5 Å, and at most 2.5).", "reaction_energies_eV (negative is downhill)": [{"reaction": "O(surface) + H₂S(g) → S(surface) + H₂O(g)", "mean_from_the_starting_surface": {"r²SCAN+rVV10": 0.17, "RPBE": 0.27, "rev-vdW-DF2": 0.25, "HSE06": 0.13}, "methods_on_its_sign": "they agree", "mean_from_12_to_18_in_the_cell": {"r²SCAN+rVV10": 0.36, "RPBE": 0.49, "rev-vdW-DF2": 0.41, "HSE06": 0.35}}, {"reaction": "O(surface) + 1/2 S₂(g) → S(surface) + 1/2 O₂(g)", "mean_from_the_starting_surface": {"r²SCAN+rVV10": 1.84, "RPBE": 1.86, "rev-vdW-DF2": 1.9, "HSE06": 1.8}, "methods_on_its_sign": "they agree"}], "the_modified_layer": {"about": "All in r²SCAN+rVV10, as means over each group. For the surface's own atoms, two numbers are the values before and after the modification. Bonds are judged by distance. A back bond joins two of the starting surface's atoms, other than H and terminal groups, and counts as broken once it's 25% longer or another atom has gone into it. ICOHP (more negative for a stronger covalent bond, and not a bond energy) and the bond order ICOBI come from our DFT code's own, still provisional projection, and compare only between bonds of the same elements. Bader's charges are left out where their basins are in doubt. Löwdin's depend on the projection, and show only trends.", "added_atoms": [{"atoms": "8 S, bonded to 3 Y", "height_over_those_Å": 1.19, "Bader_charge_e": -1.33, "Löwdin_charge_e": -0.54, "S–Y": {"length_Å": 2.678, "range_Å": [2.55, 2.94], "ICOHP_eV": -3.56, "ICOBI": 0.65}}, {"atoms": "4 S, bonded to 5 Y, with at least one of those over 0.6 Å above it", "height_over_those_Å": 0.12, "Bader_charge_e": -1.41, "Löwdin_charge_e": -0.54, "S–Y": {"length_Å": 2.853, "range_Å": [2.65, 3.15], "ICOHP_eV": -2.42, "ICOBI": 0.4}}, {"atoms": "3 S, bonded to 4 Y", "height_over_those_Å": 0.88, "Bader_charge_e": -1.37, "Löwdin_charge_e": -0.55, "S–Y": {"length_Å": 2.755, "range_Å": [2.62, 2.9], "ICOHP_eV": -2.95, "ICOBI": 0.51}}, {"atoms": "2 S, bonded to 4 Y, with at least one of those over 0.6 Å above it", "height_over_those_Å": 0.88, "Bader_charge_e": -1.42, "Löwdin_charge_e": -0.59, "S–Y": {"length_Å": 2.836, "range_Å": [2.68, 3.07], "ICOHP_eV": -2.65, "ICOBI": 0.44}}, {"atoms": "1 S, bonded to 3 Y, with at least one of those over 0.6 Å above it", "height_over_those_Å": 0.94, "Bader_charge_e": -1.34, "Löwdin_charge_e": -0.57, "S–Y": {"length_Å": 2.696, "range_Å": [2.61, 2.74], "ICOHP_eV": -3.42, "ICOBI": 0.63}}], "lowest_and_highest_added_atom_over_the_starting_top_Å": [-2.44, 1.31], "mean_distance_to_the_nearest_like_added_atom_Å": {"S": 3.56}, "the_surface's_atoms": [{"atoms": "8 Y, bonded to 1 S of the added atoms", "rise_Å": 0.05, "Bader_charge_e": [2.2, 2.17], "change_of_Löwdin_charge_e": -0.05, "back_bonds_an_atom": {"before": 5.9, "kept": 4.9, "lost_in_the_exchange": 1.0}, "kept_back_bonds": {"to": "O", "length_Å": [2.272, 2.286], "ICOHP_eV": [-3.65, -3.59], "ICOBI": [0.474, 0.475]}}, {"atoms": "6 Y, bonded to 2 S of the added atoms", "rise_Å": 0.12, "Bader_charge_e": [2.19, 2.14], "change_of_Löwdin_charge_e": -0.12, "back_bonds_an_atom": {"before": 5.5, "kept": 4.0, "lost_in_the_exchange": 1.5}, "kept_back_bonds": {"to": "O", "length_Å": [2.269, 2.271], "ICOHP_eV": [-3.64, -3.6], "ICOBI": [0.488, 0.48]}}, {"atoms": "5 Y, bonded to 3 S of the added atoms", "rise_Å": -0.01, "Bader_charge_e": [2.2, 2.09], "change_of_Löwdin_charge_e": -0.24, "back_bonds_an_atom": {"before": 5.6, "kept": 2.8, "broken": 0.2, "lost_in_the_exchange": 2.6}, "kept_back_bonds": {"to": "O", "length_Å": [2.315, 2.215], "ICOHP_eV": [-3.33, -4.05], "ICOBI": [0.444, 0.541]}}, {"atoms": "1 lifted Y, bonded to 3 S of the added atoms", "rise_Å": 2.53, "Bader_charge_e": [2.19, 2.05], "change_of_Löwdin_charge_e": -0.15, "back_bonds_an_atom": {"before": 5.0, "kept": 1.0, "lost_in_the_exchange": 4.0}, "kept_back_bonds": {"to": "O", "length_Å": [2.232, 2.054], "ICOHP_eV": [-4.3, -5.2], "ICOBI": [0.6, 0.808]}}, {"atoms": "5 Y, bonded to 4 S of the added atoms", "rise_Å": 0.56, "Bader_charge_e": [2.19, 2.05], "change_of_Löwdin_charge_e": -0.28, "back_bonds_an_atom": {"before": 5.2, "kept": 1.4, "lost_in_the_exchange": 3.8}, "kept_back_bonds": {"to": "O", "length_Å": [2.302, 2.262], "ICOHP_eV": [-3.44, -3.67], "ICOBI": [0.463, 0.505]}}, {"atoms": "1 lifted Y, bonded to 4 S of the added atoms", "rise_Å": 1.52, "Bader_charge_e": [2.21, 2.06], "change_of_Löwdin_charge_e": -0.21, "back_bonds_an_atom": {"before": 6.0, "kept": 1.0, "broken": 1.0, "lost_in_the_exchange": 4.0}, "kept_back_bonds": {"to": "O", "length_Å": [2.211, 2.06], "ICOHP_eV": [-4.32, -5.67], "ICOBI": [0.592, 0.811]}}, {"atoms": "1 Y, bonded to 5 S of the added atoms", "rise_Å": 0.95, "Bader_charge_e": [2.19, 2.04], "change_of_Löwdin_charge_e": -0.28, "back_bonds_an_atom": {"before": 5.0, "kept": 0.0, "lost_in_the_exchange": 5.0}}], "broken_back_bonds_in_the_cell": 2}, "levels_eV": {"about": "The edges are the highest filled and lowest empty levels on the mesh, from the vacuum over the top face. The whole slab's are often states of its untreated back, so the upper half's take only levels with a third or more of their weight above about the starting slab's middle, and can jump by 1 eV or more as a level crosses that share. They are a thin slab's, which may be surface states, and aren't the bulk's ionisation energy or electron affinity.", "edges": {"r²SCAN+rVV10": {"before": {"whole_slab": [-5.7, -2.19], "upper_half": [-5.7, -2.19]}, "after": {"whole_slab": [-6.12, -3.63], "upper_half": [-6.12, -3.29]}}, "HSE06": {"before": {"whole_slab": [-6.37, -1.99], "upper_half": [-6.37, -1.99]}, "after": {"whole_slab": [-6.51, -3.46], "upper_half": [-6.51, -3.0]}}}, "rise_of_the_vacuum_level_over_the_held_atoms'_potential": {"r²SCAN+rVV10": 1.55, "RPBE": 1.5, "rev-vdW-DF2": 1.4, "HSE06": 1.58}}, "other_structures": {"others_that_r²SCAN+rVV10_relaxed_to_within_0.01_to_0.2_eV_a_cell": 2, "some_with_other_sites_or_bonds (which needn't be the next lowest)": [{"r²SCAN+rVV10_energy_above_this_one_eV_a_cell": 0.04, "added_atoms": "6 S bonded to 3 Y; 5 S bonded to 4 Y; 4 S bonded to 4 Y, with at least one of those over 0.6 Å above it; 2 S bonded to 5 Y, with at least one of those over 0.6 Å above it; 1 S bonded to 6 Y, with at least one of those over 0.6 Å above it. Broken bonds of the surface's own: 5. New ones: 2."}]}, "structure": {"about": "Relaxed in r²SCAN+rVV10, in Cartesian Å, and without its 40 deepest atoms.", "cell": [[14.966, 0.0, 0.0], [-7.483, 12.961, 0.0], [0.0, 0.0, 28.0]], "added": ["S 4.37 3.52 11.35", "S 2.03 11.00 11.33", "S 9.40 5.24 11.15", "S -3.76 9.07 11.08", "S 0.74 2.50 11.07", "S 12.45 1.36 10.97", "S 7.99 1.94 10.94", "S 6.24 10.67 10.87", "S 6.51 7.34 10.67", "S -2.37 12.59 10.36", "S 1.50 6.96 10.19", "S -2.41 4.69 10.02", "S 3.09 2.53 8.17", "S 0.06 0.35 7.94", "S 11.20 0.48 7.92", "S 9.32 3.60 7.74", "S 4.02 6.75 7.65", "S 7.17 0.28 7.59"], "others": ["Y 6.65 4.75 11.53", "Y -7.44 12.95 10.81", "O -5.78 11.88 10.23", "Y 10.34 2.94 10.17", "Y 4.10 11.95 10.12", "Y 0.17 12.38 10.10", "Y 2.22 4.27 9.96", "Y -3.83 6.92 9.71", "Y 9.05 9.78 9.54", "O 6.68 4.38 9.51", "Y 1.87 9.39 9.16", "Y 5.80 2.53 9.14", "Y -2.21 9.98 9.01", "Y -1.00 2.75 8.96", "Y 7.94 6.01 8.93", "O 0.01 10.47 8.89", "Y -4.45 12.78 8.85", "Y -0.57 6.23 8.85", "Y 5.62 9.07 8.73", "O 3.80 10.32 8.64", "O -2.07 7.80 8.60", "O 9.51 7.57 8.49", "O 0.44 4.30 8.37", "O -4.26 10.65 8.23", "O 7.54 9.71 7.97", "O 5.81 3.21 6.96", "O 7.43 6.30 6.86", "O 1.79 9.42 6.83", "O -1.83 3.34 6.80", "O -1.82 9.98 6.70", "O -0.21 6.55 6.68", "O -3.58 12.94 6.63", "O -3.53 6.21 6.62", "O 5.33 9.42 6.47", "Y 0.20 10.82 6.31", "Y 3.98 4.36 6.27", "Y 9.45 7.26 6.22", "Y 3.71 10.89 6.22", "Y -2.14 7.78 6.21", "Y 9.28 1.15 6.17", "Y 1.79 7.28 6.15", "Y 0.09 4.30 6.05", "Y -3.81 10.78 6.01", "Y 7.21 10.62 5.99", "Y 7.43 4.29 5.87", "Y 13.13 1.30 5.86", "Y 11.22 4.24 5.84", "Y 2.06 0.91 5.78", "Y 5.49 1.34 5.78", "Y 5.92 7.44 5.72", "O 5.50 12.10 5.45", "O -5.85 11.67 5.43", "O 1.92 12.08 5.41", "O 2.07 5.16 5.40", "O 0.31 2.16 5.39", "O -4.06 8.67 5.34", "O 7.84 8.54 5.18", "O 11.04 1.97 5.17", "O 3.64 2.48 5.14", "O 7.62 2.19 4.98", "O 9.25 5.31 4.97", "O 5.58 5.26 4.97"]}, "beyond_DFT": {"method": "The RPA is exact exchange and the random-phase approximation's correlation on PBEsol's orbitals, in our DFT code, as single points without spin on the r²SCAN+rVV10 structures, and rSE adds renormalised single excitations. The slabs have one shifted k-point, or 2×2 where that needed a large correction, and 10 Å or more of vacuum, and the response a cutoff of 200 eV, with our DFT code's own corrections for the mesh and that cutoff. A 2×2 mesh moved three such energies by at most 2%, and six with large corrections by 1 to 22% (about 0.02 eV at most). 400 eV moved three on Si(100) by about 1%. These values haven't been checked against measurements.", "k_mesh": "1×1", "reaction": "O(surface) + H₂S(g) → S(surface) + H₂O(g)", "mean_from_the_starting_surface_eV": {"RPA": 0.24, "RPA+rSE": 0.38}, "doubts": ["rSE may overbind on a metal with an empty d shell: against 13 measured adsorptions on TiO₂ it did so by a mean 29% (0.23 eV), where the plain RPA erred by 8%."]}, "run_times": ["r²SCAN+rVV10 relaxation of the starting surface in our DFT code, with other functionals' single points (120 atoms): 1,367 s on 16 vCPUs (Intel Xeon).", "r²SCAN+rVV10 relaxations of a gas in our DFT code, with other functionals' single points, 4 runs (2 to 3 atoms): 143 to 800 s each on 8 vCPUs (AMD EPYC).", "relaxations with the treatment undone, on the learned potential PET-MAD-S (1.6): 158 s on 16 vCPUs (Intel Xeon 6975P-C).", "HSE06 single points in our DFT code, from r²SCAN+rVV10's states (120 atoms): 60 s on one H200.", "basin hopping on the learned potentials PET-MAD-XS and PET-MAD-S (1.6), 3 runs (120 atoms): 3,941 to 4,516 s each on 16 vCPUs (AMD EPYC, Intel Xeon).", "random changes to structures, with no calculation: 13 s on 4 vCPUs (AMD EPYC).", "relaxations with a learned potential, and not DFT, 2 runs (120 atoms): 2 to 9 s each on one shared H100.", "r²SCAN+rVV10 relaxations of a coverage's candidates in our DFT code, with other functionals' single points, 2 runs (120 atoms): 1,142 to 2,051 s each on 16 vCPUs (AMD EPYC, Intel Xeon).", "HSE06 single points in our DFT code, from r²SCAN+rVV10's states (120 atoms): 69 s on one H100.", "the RPA on PBEsol's orbitals, in our DFT code, 4 runs (3 to 120 atoms): 13 to 112 s each on one H100."]}